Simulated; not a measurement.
{"material": "amorphous Al₀.₉Ta₀.₁O₁.₆ on InP", "family": "amorphous insulators on silicon, germanium and other cubic channels", "design": {"channel": "InP", "host": "Al", "guest": "Ta", "share": 0.1, "nitrogen": 0}, "what": "one periodic stack of amorphous Al₀.₉Ta₀.₁O₁.₆ and InP(001), with two interfaces", "formula": "Al58In48Ta6O114P40", "method": "A stack is periodic, with two abrupt interfaces on InP(001), and has no native oxide, interlayer, hydrogen or fixed charge. Both of the channel's faces end in In. The insulator has just enough extra anions to take the electrons of the faces' cut bonds. The insulator was melted and quenched between the faces by the learned potential PET-MAD, with every mass set to 25 u, under restraints that keep the channel whole, its back bonds free of anions, the anions apart and the film unpolarised. Then r²SCAN relaxed it for up to about eight steps at one k-point, with the channel's inner planes held, and lined up the two sides by the potentials at their atoms. The insulator's edges are medians over 6 cells of the glass alone, which PET-MAD quenched and r²SCAN relaxed. They are from PBE0 with 1/ε∞ of exact exchange, in one snapshot of PET-MAD's zero-point and 300 K vibrations. The channel's edges are HSE06's at r²SCAN's lattice, with the valence edge raised as spin–orbit coupling raises r²SCAN's. The code is our DFT code, but for the channel's lattice and spin–orbit shift and the glass's ε∞, which are VASP's.", "check_against_measurements": {"summary": "This method failed its check, against internal photoemission from one group on 12 channels and photoemission from seven groups on silicon. Between channels, a change in the insulator's conduction edge over the channel's valence edge was 0.68 eV off (root mean square), where 0.5 was allowed and predicting no change gives 0.70. A change of insulator was 0.69 eV off for electrons, against 0.64, and 0.87 for holes, against 0.92. Without silica, both were about twice as far off as predicting no change. Against internal photoemission, the conduction edges of insulators other than silica lay 0.5 eV too low on silicon, on average, and 0.5 eV too high on germanium. Barriers for holes were 0.7 eV too high on average, and Al₂O₃'s and HfO₂'s on silicon 0.9 to 2.3 eV too high. Nine of the alloy channels weren't compared, SiGe among them. The channel's gap, which the barrier for electrons subtracts, is unchecked, as are the density, the permittivity and the bonds.", "properties": {}}, "caveats": ["The potential feels no long-range field, and it sets where the ions near the interface end up, and so the interface's dipole. Melting eight pairs again in r²SCAN moved their mean barriers by up to 0.7 eV, and the standard errors leave that out.", "A stack has a gap if r²SCAN gives it over 0.3 eV at its one k-point. The others are averaged in, and the mean is unsound if they are the majority.", "By our own rule, a cell is partly crystallised if its cations' strongest Bragg peak is over half a perfect crystal's. Glassy ones have 0.15 to 0.4 of it, and some lie between.", "The hybrid's gaps of these glasses can miss those of real films by about 2 eV either way. Silica's is 9.9 eV against a measured 8.9 (Afanas'ev and Stesmans, 2000)."], "against_photoemission": "This very pair wasn't compared. In the check's Al₂O₃ on InP, the insulator's conduction edge over the channel's valence edge is within 0.1 eV of one group's measured value, and the barrier for holes is 1.08 eV above what follows from that group's gap of the insulator. This design may miss by another amount.", "this_stack": {"electron_barrier_ev": 3.161, "hole_barrier_ev": 2.667, "r2scan_gap_at_one_k_point_ev": 1.452}, "mean_of_all_stacks": {"electron_barrier_ev": 2.819, "hole_barrier_ev": 3.008, "percent_with_a_gap": 100.0}, "partly_crystallised": false, "strongest_bragg_peak_of_the_cations": 0.215, "mean_atom_of_the_channel_faces": {"bonds_to_insulator_anions": 2.312, "bonds_to_insulator_cations": 0.438, "bonds_along_the_face": 0.0, "share_with_under_four_bonds": 0.0}, "largest_force_left_ev_angstrom": 0.057, "quench_ps": 13.8, "structure_from_learned_potential": {"lattice_angstrom": [[11.81, 0.0, 0.0], [0.0, 11.81, 0.0], [0.0, 0.0, 33.05]], "sites_fractional": [["In", 0.0462, 0.0074, 0.4569], ["In", 0.263, 0.255, 0.4541], ["In", 0.0305, 0.5175, 0.4428], ["In", 0.2723, 0.7624, 0.4306], ["In", 0.5127, 0.9944, 0.4566], ["In", 0.746, 0.2548, 0.4282], ["In", 0.4662, 0.5082, 0.4383], ["In", 0.7695, 0.7391, 0.4468], ["P", 0.1362, 0.3671, 0.4046], ["P", 0.3862, 0.1217, 0.4084], ["P", 0.1308, 0.8914, 0.3996], ["P", 0.3797, 0.6315, 0.3868], ["P", 0.6178, 0.3955, 0.3957], ["P", 0.8937, 0.1135, 0.407], ["P", 0.638, 0.8745, 0.4077], ["P", 0.8916, 0.6274, 0.399], ["In", 0.0025, 0.2482, 0.359], ["In", 0.2623, 0.0133, 0.3573], ["In", 0.0068, 0.759, 0.3562], ["In", 0.2443, 0.4925, 0.3545], ["In", 0.4982, 0.25, 0.3586], ["In", 0.7576, 0.9997, 0.3596], ["In", 0.5184, 0.7658, 0.3552], ["In", 0.7577, 0.5079, 0.3558], ["P", 0.125, 0.125, 0.3127], ["P", 0.375, 0.375, 0.3127], ["P", 0.125, 0.625, 0.3127], ["P", 0.375, 0.875, 0.3127], ["P", 0.625, 0.125, 0.3127], ["P", 0.875, 0.375, 0.3127], ["P", 0.625, 0.625, 0.3127], ["P", 0.875, 0.875, 0.3127], ["In", 0.0, 0.0, 0.268], ["In", 0.25, 0.25, 0.268], ["In", 0.0, 0.5, 0.268], ["In", 0.25, 0.75, 0.268], ["In", 0.5, 0.0, 0.268], ["In", 0.75, 0.25, 0.268], ["In", 0.5, 0.5, 0.268], ["In", 0.75, 0.75, 0.268], ["P", 0.125, 0.375, 0.2233], ["P", 0.375, 0.125, 0.2233], ["P", 0.125, 0.875, 0.2233], ["P", 0.375, 0.625, 0.2233], ["P", 0.625, 0.375, 0.2233], ["P", 0.875, 0.125, 0.2233], ["P", 0.625, 0.875, 0.2233], ["P", 0.875, 0.625, 0.2233], ["In", 0.0, 0.25, 0.1787], ["In", 0.25, 0.0, 0.1787], ["In", 0.0, 0.75, 0.1787], ["In", 0.25, 0.5, 0.1787], ["In", 0.5, 0.25, 0.1787], ["In", 0.75, 0.0, 0.1787], ["In", 0.5, 0.75, 0.1787], ["In", 0.75, 0.5, 0.1787], ["P", 0.125, 0.125, 0.134], ["P", 0.375, 0.375, 0.134], ["P", 0.125, 0.625, 0.134], ["P", 0.375, 0.875, 0.134], ["P", 0.625, 0.125, 0.134], ["P", 0.875, 0.375, 0.134], ["P", 0.625, 0.625, 0.134], ["P", 0.875, 0.875, 0.134], ["In", 0.9978, 0.0042, 0.0889], ["In", 0.2564, 0.2445, 0.0886], ["In", 0.9907, 0.5077, 0.0899], ["In", 0.2496, 0.751, 0.0898], ["In", 0.5024, 0.9979, 0.087], ["In", 0.7417, 0.2566, 0.0891], ["In", 0.49, 0.5091, 0.0885], ["In", 0.7502, 0.7466, 0.0896], ["P", 0.1196, 0.371, 0.0507], ["P", 0.3697, 0.1134, 0.0388], ["P", 0.1283, 0.8752, 0.0448], ["P", 0.3639, 0.6308, 0.0387], ["P", 0.6092, 0.3815, 0.0457], ["P", 0.8597, 0.1197, 0.0455], ["P", 0.6231, 0.8621, 0.0428], ["P", 0.8561, 0.6145, 0.0446], ["In", 0.9857, 0.2554, 0.0066], ["In", 0.2657, 0.958, 0.9914], ["In", 0.9857, 0.749, 0.0087], ["In", 0.2005, 0.5231, 0.0051], ["In", 0.5199, 0.2262, 0.0002], ["In", 0.7674, 0.9633, 0.9984], ["In", 0.5074, 0.7365, 0.9911], ["In", 0.7306, 0.4607, 0.9873], ["O", 0.9152, 0.3484, 0.8243], ["O", 0.6374, 0.5541, 0.6966], ["O", 0.7088, 0.9814, 0.8638], ["O", 0.8418, 0.5008, 0.6908], ["Al", 0.8066, 0.068, 0.6474], ["O", 0.6429, 0.2487, 0.5769], ["Ta", 0.8098, 0.461, 0.4983], ["Al", 0.7033, 0.3909, 0.5731], ["O", 0.4276, 0.4392, 0.6844], ["O", 0.3328, 0.7659, 0.7913], ["Al", 0.8524, 0.8241, 0.758], ["Al", 0.627, 0.6236, 0.929], ["O", 0.4761, 0.6307, 0.9374], ["Ta", 0.9176, 0.8198, 0.5406], ["Al", 0.173, 0.1042, 0.5386], ["Al", 0.1666, 0.8554, 0.541], ["O", 0.9989, 0.9728, 0.8094], ["O", 0.9211, 0.8899, 0.9739], ["Al", 0.3877, 0.0113, 0.8517], ["O", 0.0593, 0.6134, 0.9784], ["O", 0.5253, 0.9687, 0.6812], ["Al", 0.1039, 0.0195, 0.844], ["Al", 0.9978, 0.4905, 0.9539], ["O", 0.5021, 0.7109, 0.5432], ["O", 0.9534, 0.0502, 0.6639], ["O", 0.4293, 0.4631, 0.5487], ["Al", 0.2299, 0.6234, 0.5019], ["Al", 0.8425, 0.9563, 0.8327], ["O", 0.9042, 0.4019, 0.9825], ["Ta", 0.4733, 0.7044, 0.799], ["O", 0.6966, 0.3574, 0.5167], ["Al", 0.9864, 0.4493, 0.8595], ["Al", 0.9418, 0.5832, 0.7828], ["Al", 0.6438, 0.3695, 0.887], ["Al", 0.6127, 0.0907, 0.6976], ["Al", 0.7326, 0.7986, 0.6223], ["Al", 0.4503, 0.2979, 0.7104], ["O", 0.0393, 0.1456, 0.5578], ["O", 0.3151, 0.3622, 0.8261], ["O", 0.4907, 0.3559, 0.8849], ["O", 0.794, 0.1357, 0.5258], ["Al", 0.3136, 0.91, 0.7773], ["O", 0.6977, 0.2252, 0.8969], ["O", 0.5374, 0.8234, 0.7517], ["O", 0.3494, 0.8315, 0.6171], ["Al", 0.7087, 0.1293, 0.8556], ["Al", 0.7297, 0.5132, 0.6558], ["O", 0.7581, 0.9211, 0.7852], ["O", 0.0045, 0.4916, 0.7509], ["O", 0.262, 0.433, 0.6093], ["Al", 0.4678, 0.847, 0.7058], ["Al", 0.8394, 0.2057, 0.7335], ["O", 0.372, 0.615, 0.4823], ["O", 0.7572, 0.64, 0.6276], ["O", 0.1719, 0.1159, 0.4851], ["O", 0.6463, 0.0278, 0.954], ["O", 0.0264, 0.0284, 0.8895], ["O", 0.9485, 0.9161, 0.7299], ["O", 0.5981, 0.1596, 0.8251], ["O", 0.2476, 0.1979, 0.573], ["O", 0.8551, 0.8316, 0.489], ["O", 0.4078, 0.8471, 0.4665], ["Al", 0.6066, 0.2501, 0.6304], ["Al", 0.0323, 0.0196, 0.7583], ["Al", 0.4077, 0.2328, 0.8983], ["O", 0.1081, 0.171, 0.8314], ["Al", 0.1981, 0.8464, 0.8925], ["O", 0.6844, 0.4046, 0.8392], ["Al", 0.1015, 0.2461, 0.5923], ["O", 0.8987, 0.9584, 0.5651], ["O", 0.3413, 0.1886, 0.7093], ["O", 0.8602, 0.0931, 0.9459], ["O", 0.6803, 0.2569, 0.977], ["O", 0.785, 0.7285, 0.7266], ["O", 0.4929, 0.9582, 0.8875], ["O", 0.4251, 0.3555, 0.4621], ["Al", 0.5026, 0.0044, 0.9389], ["O", 0.8503, 0.1176, 0.8388], ["O", 0.744, 0.2779, 0.7666], ["Al", 0.725, 0.1556, 0.9428], ["O", 0.1165, 0.3793, 0.8662], ["Al", 0.2194, 0.4208, 0.5563], ["Al", 0.9764, 0.4338, 0.7046], ["Al", 0.3616, 0.6978, 0.6368], ["O", 0.1039, 0.1063, 0.7154], ["O", 0.0956, 0.4465, 0.6761], ["O", 0.1647, 0.551, 0.5398], ["O", 0.1102, 0.2276, 0.6418], ["O", 0.943, 0.4894, 0.9068], ["O", 0.56, 0.229, 0.6824], ["O", 0.8476, 0.1636, 0.6095], ["Al", 0.5991, 0.2121, 0.7771], ["O", 0.6825, 0.3916, 0.6291], ["O", 0.8054, 0.9061, 0.6502], ["O", 0.4361, 0.7058, 0.6852], ["O", 0.6272, 0.1828, 0.4652], ["O", 0.0769, 0.124, 0.9742], ["O", 0.2466, 0.0186, 0.6545], ["Al", 0.7617, 0.5858, 0.7275], ["O", 0.4477, 0.5988, 0.8453], ["O", 0.3085, 0.5119, 0.8941], ["Al", 0.9432, 0.9039, 0.6756], ["O", 0.1914, 0.9916, 0.7657], ["O", 0.7373, 0.5919, 0.4817], ["Al", 0.0847, 0.7154, 0.6204], ["O", 0.2404, 0.9591, 0.8555], ["Al", 0.5968, 0.9383, 0.7821], ["O", 0.3183, 0.7689, 0.8971], ["O", 0.4451, 0.5784, 0.6168], ["O", 0.2183, 0.6495, 0.638], ["O", 0.934, 0.2824, 0.7012], ["O", 0.7636, 0.1186, 0.6985], ["O", 0.6634, 0.636, 0.9806], ["O", 0.2646, 0.761, 0.5216], ["O", 0.4309, 0.0532, 0.602], ["O", 0.4281, 0.9073, 0.9702], ["Al", 0.7853, 0.6188, 0.574], ["O", 0.4891, 0.5974, 0.7586], ["Ta", 0.6392, 0.1668, 0.5218], ["O", 0.0603, 0.9017, 0.5075], ["O", 0.3549, 0.1532, 0.8573], ["O", 0.5953, 0.0726, 0.7511], ["O", 0.6424, 0.7497, 0.9032], ["O", 0.9447, 0.1493, 0.7663], ["O", 0.5756, 0.8142, 0.8241], ["O", 0.026, 0.8011, 0.6555], ["Ta", 0.0043, 0.0136, 0.9441], ["O", 0.596, 0.8443, 0.618], ["Al", 0.5086, 0.5812, 0.5661], ["Al", 0.3983, 0.1925, 0.5822], ["Al", 0.412, 0.7491, 0.5066], ["Al", 0.7795, 0.3936, 0.8012], ["O", 0.8608, 0.8242, 0.8543], ["Al", 0.6202, 0.8643, 0.8732], ["O", 0.5056, 0.3087, 0.7575], ["O", 0.1391, 0.4301, 0.9541], ["O", 0.9178, 0.6475, 0.5455], ["O", 0.4608, 0.2213, 0.534], ["Al", 0.492, 0.5709, 0.7059], ["O", 0.4593, 0.1515, 0.9395], ["O", 0.8427, 0.4617, 0.5633], ["Ta", 0.2561, 0.0587, 0.708], ["O", 0.0906, 0.7867, 0.8659], ["O", 0.1511, 0.643, 0.4581], ["O", 0.9755, 0.4791, 0.5019], ["O", 0.038, 0.575, 0.6072], ["Al", 0.007, 0.5177, 0.5565], ["O", 0.229, 0.9777, 0.5618], ["Al", 0.8925, 0.1062, 0.5649], ["O", 0.647, 0.0904, 0.6356], ["Al", 0.3983, 0.4477, 0.8545], ["Al", 0.4016, 0.4338, 0.6293], ["O", 0.5733, 0.0239, 0.5159], ["O", 0.6517, 0.5385, 0.566], ["O", 0.2698, 0.2826, 0.9053], ["O", 0.4545, 0.2956, 0.6166], ["O", 0.8453, 0.387, 0.4507], ["Al", 0.1499, 0.5093, 0.6356], ["O", 0.0719, 0.7889, 0.5731], ["O", 0.7945, 0.5279, 0.7757], ["O", 0.0787, 0.3779, 0.5699], ["Al", 0.9587, 0.2022, 0.8171], ["Al", 0.0216, 0.1771, 0.6769], ["Al", 0.5475, 0.9769, 0.6273], ["O", 0.7789, 0.7748, 0.5712], ["O", 0.9769, 0.5808, 0.8344], ["Al", 0.2245, 0.2649, 0.8497], ["Al", 0.3059, 0.9667, 0.6094], ["O", 0.1572, 0.9195, 0.9408], ["O", 0.6712, 0.4779, 0.9233], ["O", 0.2625, 0.3457, 0.5127], ["Al", 0.2036, 0.413, 0.9079], ["O", 0.9458, 0.7337, 0.7856], ["Al", 0.9724, 0.7384, 0.8414], ["Al", 0.3809, 0.6426, 0.8976], ["O", 0.3424, 0.9178, 0.7232], ["O", 0.4299, 0.9742, 0.8022], ["Al", 0.4135, 0.3527, 0.5149]]}, "structure_after_r2scan": {"lattice_angstrom": [[11.81, 0.0, 0.0], [0.0, 11.81, 0.0], [0.0, 0.0, 33.05]], "sites_fractional": [["In", 0.042, 0.0063, 0.4578], ["In", 0.2586, 0.2538, 0.4553], ["In", 0.0251, 0.515, 0.444], ["In", 0.2685, 0.7601, 0.4321], ["In", 0.508, 0.9916, 0.4572], ["In", 0.7439, 0.2535, 0.4296], ["In", 0.465, 0.5072, 0.4398], ["In", 0.7655, 0.7371, 0.4475], ["P", 0.1337, 0.3667, 0.4054], ["P", 0.3839, 0.1215, 0.4096], ["P", 0.1288, 0.8907, 0.4008], ["P", 0.3781, 0.6308, 0.3881], ["P", 0.6161, 0.3945, 0.3968], ["P", 0.8915, 0.1127, 0.4079], ["P", 0.6355, 0.874, 0.4083], ["P", 0.8894, 0.627, 0.3997], ["In", 0.0012, 0.2474, 0.3593], ["In", 0.2612, 0.0118, 0.3581], ["In", 0.0062, 0.758, 0.3566], ["In", 0.2435, 0.4918, 0.3552], ["In", 0.4967, 0.249, 0.3591], ["In", 0.7564, 0.9987, 0.3599], ["In", 0.5166, 0.7643, 0.3556], ["In", 0.7562, 0.5066, 0.3562], ["P", 0.125, 0.125, 0.3127], ["P", 0.375, 0.375, 0.3127], ["P", 0.125, 0.625, 0.3127], ["P", 0.375, 0.875, 0.3127], ["P", 0.625, 0.125, 0.3127], ["P", 0.875, 0.375, 0.3127], ["P", 0.625, 0.625, 0.3127], ["P", 0.875, 0.875, 0.3127], ["In", 0.0, 0.0, 0.268], ["In", 0.25, 0.25, 0.268], ["In", 0.0, 0.5, 0.268], ["In", 0.25, 0.75, 0.268], ["In", 0.5, 0.0, 0.268], ["In", 0.75, 0.25, 0.268], ["In", 0.5, 0.5, 0.268], ["In", 0.75, 0.75, 0.268], ["P", 0.125, 0.375, 0.2233], ["P", 0.375, 0.125, 0.2233], ["P", 0.125, 0.875, 0.2233], ["P", 0.375, 0.625, 0.2233], ["P", 0.625, 0.375, 0.2233], ["P", 0.875, 0.125, 0.2233], ["P", 0.625, 0.875, 0.2233], ["P", 0.875, 0.625, 0.2233], ["In", 0.0, 0.25, 0.1787], ["In", 0.25, 0.0, 0.1787], ["In", 0.0, 0.75, 0.1787], ["In", 0.25, 0.5, 0.1787], ["In", 0.5, 0.25, 0.1787], ["In", 0.75, 0.0, 0.1787], ["In", 0.5, 0.75, 0.1787], ["In", 0.75, 0.5, 0.1787], ["P", 0.125, 0.125, 0.134], ["P", 0.375, 0.375, 0.134], ["P", 0.125, 0.625, 0.134], ["P", 0.375, 0.875, 0.134], ["P", 0.625, 0.125, 0.134], ["P", 0.875, 0.375, 0.134], ["P", 0.625, 0.625, 0.134], ["P", 0.875, 0.875, 0.134], ["In", 0.9975, 0.0045, 0.089], ["In", 0.2566, 0.2448, 0.0888], ["In", 0.9901, 0.5081, 0.0897], ["In", 0.2486, 0.7519, 0.0897], ["In", 0.501, 0.9985, 0.0867], ["In", 0.7403, 0.2578, 0.0893], ["In", 0.4882, 0.511, 0.0886], ["In", 0.7488, 0.7474, 0.089], ["P", 0.1201, 0.3715, 0.0507], ["P", 0.3683, 0.1148, 0.0388], ["P", 0.1261, 0.8759, 0.045], ["P", 0.3622, 0.6314, 0.0386], ["P", 0.6086, 0.3834, 0.0464], ["P", 0.859, 0.1217, 0.0462], ["P", 0.6211, 0.8629, 0.0423], ["P", 0.8523, 0.6121, 0.0443], ["In", 0.9863, 0.2554, 0.007], ["In", 0.2614, 0.9616, 0.9917], ["In", 0.9816, 0.7498, 0.0095], ["In", 0.1975, 0.5252, 0.0051], ["In", 0.5184, 0.23, 0.0006], ["In", 0.7643, 0.9695, 0.9994], ["In", 0.5048, 0.7374, 0.991], ["In", 0.7263, 0.4569, 0.9864], ["O", 0.9051, 0.3461, 0.8256], ["O", 0.6305, 0.5536, 0.6974], ["O", 0.7036, 0.9799, 0.8659], ["O", 0.8347, 0.4987, 0.6923], ["Al", 0.8, 0.0657, 0.6484], ["O", 0.6371, 0.2478, 0.5781], ["Ta", 0.8052, 0.4613, 0.4994], ["Al", 0.6977, 0.3894, 0.5743], ["O", 0.4212, 0.4375, 0.6855], ["O", 0.3261, 0.7646, 0.7929], ["Al", 0.8466, 0.8223, 0.7593], ["Al", 0.6205, 0.6221, 0.9296], ["O", 0.4698, 0.6282, 0.9383], ["Ta", 0.9112, 0.8182, 0.5417], ["Al", 0.1672, 0.1021, 0.5398], ["Al", 0.1603, 0.8539, 0.5418], ["O", 0.9927, 0.9714, 0.8106], ["O", 0.9172, 0.8923, 0.9753], ["Al", 0.3802, 0.0113, 0.8525], ["O", 0.0556, 0.6139, 0.9794], ["O", 0.5186, 0.9664, 0.6821], ["Al", 0.0983, 0.0202, 0.8445], ["Al", 0.9931, 0.4907, 0.9549], ["O", 0.4942, 0.7092, 0.5453], ["O", 0.9467, 0.048, 0.6655], ["O", 0.4245, 0.4599, 0.5507], ["Al", 0.2245, 0.6214, 0.5029], ["Al", 0.8369, 0.9538, 0.8342], ["O", 0.9022, 0.4026, 0.9847], ["Ta", 0.4675, 0.7047, 0.7993], ["O", 0.6929, 0.3571, 0.5181], ["Al", 0.9763, 0.447, 0.8607], ["Al", 0.935, 0.5806, 0.7839], ["Al", 0.6352, 0.369, 0.8865], ["Al", 0.6058, 0.0883, 0.6983], ["Al", 0.7262, 0.7966, 0.6235], ["Al", 0.4443, 0.296, 0.7116], ["O", 0.0332, 0.1433, 0.5591], ["O", 0.3057, 0.3639, 0.8266], ["O", 0.4825, 0.3562, 0.8851], ["O", 0.7879, 0.1326, 0.5274], ["Al", 0.3065, 0.9082, 0.7783], ["O", 0.6914, 0.2258, 0.8968], ["O", 0.5301, 0.8219, 0.7531], ["O", 0.3431, 0.8303, 0.6188], ["Al", 0.7024, 0.1273, 0.8563], ["Al", 0.7234, 0.5118, 0.6568], ["O", 0.7522, 0.9183, 0.7869], ["O", 0.9981, 0.487, 0.7528], ["O", 0.255, 0.4315, 0.6106], ["Al", 0.4606, 0.8455, 0.7068], ["Al", 0.8323, 0.2027, 0.7342], ["O", 0.3668, 0.6124, 0.4839], ["O", 0.7518, 0.6387, 0.629], ["O", 0.1677, 0.114, 0.4865], ["O", 0.6413, 0.0344, 0.9559], ["O", 0.022, 0.0276, 0.8902], ["O", 0.9427, 0.9134, 0.7312], ["O", 0.5915, 0.1534, 0.8255], ["O", 0.2409, 0.196, 0.5746], ["O", 0.8499, 0.8304, 0.4901], ["O", 0.4054, 0.844, 0.4677], ["Al", 0.6001, 0.2488, 0.6316], ["Al", 0.0259, 0.0178, 0.7593], ["Al", 0.3995, 0.2336, 0.8987], ["O", 0.1005, 0.1714, 0.8321], ["Al", 0.1918, 0.8439, 0.8934], ["O", 0.6739, 0.4032, 0.8386], ["Al", 0.0953, 0.2438, 0.5936], ["O", 0.8927, 0.9554, 0.5674], ["O", 0.3357, 0.1863, 0.7105], ["O", 0.8579, 0.0967, 0.9472], ["O", 0.6796, 0.2614, 0.977], ["O", 0.7781, 0.727, 0.7282], ["O", 0.4862, 0.9611, 0.8887], ["O", 0.4199, 0.3556, 0.4637], ["Al", 0.4981, 0.0091, 0.94], ["O", 0.8441, 0.1154, 0.8401], ["O", 0.7368, 0.2743, 0.7674], ["Al", 0.7233, 0.1593, 0.943], ["O", 0.1075, 0.3796, 0.8668], ["Al", 0.2129, 0.419, 0.5576], ["Al", 0.9693, 0.4313, 0.7059], ["Al", 0.3547, 0.6962, 0.638], ["O", 0.0973, 0.105, 0.7169], ["O", 0.0871, 0.446, 0.6771], ["O", 0.1595, 0.5495, 0.5411], ["O", 0.1043, 0.2255, 0.6431], ["O", 0.9342, 0.4854, 0.9084], ["O", 0.5544, 0.2274, 0.6837], ["O", 0.8421, 0.1613, 0.6108], ["Al", 0.5921, 0.2085, 0.7778], ["O", 0.6764, 0.3901, 0.6304], ["O", 0.7985, 0.9038, 0.6518], ["O", 0.4289, 0.7046, 0.6865], ["O", 0.623, 0.1853, 0.4669], ["O", 0.0756, 0.1207, 0.9757], ["O", 0.2397, 0.0165, 0.6556], ["Al", 0.7545, 0.5847, 0.7284], ["O", 0.4427, 0.5992, 0.8464], ["O", 0.3015, 0.513, 0.8944], ["Al", 0.9364, 0.9017, 0.6767], ["O", 0.1841, 0.9897, 0.7672], ["O", 0.7297, 0.59, 0.4821], ["Al", 0.0785, 0.7139, 0.6214], ["O", 0.2329, 0.9571, 0.8566], ["Al", 0.5903, 0.937, 0.7833], ["O", 0.3129, 0.7688, 0.8992], ["O", 0.4382, 0.5766, 0.6183], ["O", 0.2115, 0.6477, 0.6391], ["O", 0.9274, 0.2799, 0.7025], ["O", 0.7568, 0.1151, 0.6997], ["O", 0.6577, 0.6315, 0.9813], ["O", 0.2583, 0.7602, 0.5221], ["O", 0.4242, 0.0512, 0.6033], ["O", 0.4252, 0.9119, 0.9717], ["Al", 0.7787, 0.6172, 0.5751], ["O", 0.4811, 0.5957, 0.7594], ["Ta", 0.6336, 0.1653, 0.5231], ["O", 0.0542, 0.9019, 0.5088], ["O", 0.3458, 0.1525, 0.8584], ["O", 0.5884, 0.0693, 0.7519], ["O", 0.6337, 0.753, 0.9061], ["O", 0.937, 0.1466, 0.7674], ["O", 0.5679, 0.8154, 0.8258], ["O", 0.0187, 0.7984, 0.6567], ["Ta", 0.0012, 0.0129, 0.9448], ["O", 0.5901, 0.8424, 0.6191], ["Al", 0.502, 0.5793, 0.5676], ["Al", 0.3917, 0.1904, 0.5835], ["Al", 0.4064, 0.7466, 0.5079], ["Al", 0.7711, 0.3912, 0.8013], ["O", 0.8577, 0.8232, 0.8565], ["Al", 0.6113, 0.8654, 0.8748], ["O", 0.4992, 0.3058, 0.7587], ["O", 0.1342, 0.4307, 0.9546], ["O", 0.9106, 0.6462, 0.5464], ["O", 0.454, 0.2193, 0.5354], ["Al", 0.4848, 0.5694, 0.7067], ["O", 0.453, 0.1554, 0.9404], ["O", 0.8373, 0.4606, 0.565], ["Ta", 0.2496, 0.0571, 0.7091], ["O", 0.0855, 0.779, 0.8678], ["O", 0.1461, 0.6409, 0.4592], ["O", 0.9709, 0.4779, 0.5035], ["O", 0.0317, 0.574, 0.6081], ["Al", 0.001, 0.5159, 0.5577], ["O", 0.2221, 0.9756, 0.5632], ["Al", 0.8868, 0.1031, 0.5663], ["O", 0.6403, 0.0884, 0.6367], ["Al", 0.3906, 0.4487, 0.8545], ["Al", 0.3948, 0.4317, 0.6302], ["O", 0.568, 0.0226, 0.5167], ["O", 0.6454, 0.5372, 0.5676], ["O", 0.2622, 0.2844, 0.9057], ["O", 0.4475, 0.2932, 0.618], ["O", 0.8425, 0.3849, 0.4526], ["Al", 0.1427, 0.5076, 0.6367], ["O", 0.0661, 0.7863, 0.5738], ["O", 0.7876, 0.5257, 0.7764], ["O", 0.0723, 0.3761, 0.5716], ["Al", 0.9507, 0.2008, 0.8179], ["Al", 0.0156, 0.175, 0.678], ["Al", 0.541, 0.9747, 0.6282], ["O", 0.7724, 0.7735, 0.5725], ["O", 0.967, 0.5783, 0.8358], ["Al", 0.2164, 0.2657, 0.85], ["Al", 0.2991, 0.965, 0.6105], ["O", 0.1517, 0.917, 0.9417], ["O", 0.6648, 0.4769, 0.9227], ["O", 0.2567, 0.344, 0.5143], ["Al", 0.196, 0.4147, 0.9078], ["O", 0.9397, 0.7313, 0.7869], ["Al", 0.9667, 0.7356, 0.8426], ["Al", 0.376, 0.6425, 0.898], ["O", 0.336, 0.9164, 0.7246], ["O", 0.4218, 0.9737, 0.8033], ["Al", 0.4078, 0.3513, 0.5163]]}, "definitions": "The barrier for holes is the channel's valence edge less the insulator's, and that for electrons is the insulator's conduction edge less the channel's. By our own rule, the glass's valence edge passes over one filled level for every 20 anions, which in oxides usually puts it 0.2 to 0.7 eV under the highest, and with nitrogen can put it further. Its conduction edge passes over up to as many empty levels that are spread over fewer than ten atoms.", "run_times": ["r²SCAN and HSE06 on the channel's crystal in our DFT code (8 atoms): 28 s on 16 vCPUs (AMD EPYC).", "melt, quench and vibrations of the glass with PET-MAD, 6 runs (120 atoms): 1,662 to 2,682 s each on 4 vCPUs (AMD EPYC).", "r²SCAN relaxation of the glass in our DFT code, 6 runs (120 atoms): 97 to 299 s each on 16 vCPUs (AMD EPYC, Intel Xeon).", "levels of the glass in our DFT code, once with HSE06 and twice with dielectric-dependent PBE0, 6 runs (120 atoms): 149 to 371 s each on 16 vCPUs (AMD EPYC, Intel Xeon).", "melt and quench of the insulator on the channel with PET-MAD, 10 runs (266 atoms): 840 to 1,699 s each on 16 vCPUs (AMD EPYC, Intel Xeon).", "r²SCAN relaxation of the stack in our DFT code, 10 runs (266 atoms): 179 to 318 s each on 16 vCPUs (AMD EPYC, Intel Xeon)."]}